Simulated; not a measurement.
{"step": "O2* → 2 O*", "covered_by": "(Cp)*, 2 in the cell, or 1.2 a nm²", "abbreviations": {"Cp": "cyclopentadienyl, C5H5"}, "face": "Ir(111)", "about": "Part of a network of reactions for the thermal atomic layer deposition of Ir on itself. The slab was cut from the crystal at rev-vdW-DF2's lattice (a = 3.859 Å), and is 11.1 Å thick, with its lowest 67% of atoms held. In rev-vdW-DF2's tests of this slab with Cl, CO and an adatom, a finer k-mesh than the energies' moved an energy of adsorption by up to 0.02 eV (1.0%), a wider cell (where the site was the same) by 0.05 eV (2.3%), and more held layers by 0.06 eV (2.9%), where the percentages are of those energies' mean size.", "method": "Plane-wave PAW DFT in our DFT code. rev-vdW-DF2 made the structures and vibrations, from starts that learned potentials proposed, and r²SCAN+rVV10, optB88-vdW and RPBE are single points on those structures. optB88-vdW is close kin to rev-vdW-DF2, so their agreement shows little. RPBE has no dispersion, so it binds large fragments too weakly, to the slab and to each other. A star marks what is adsorbed. Energies are electronic, with no zero-point energy unless they say so. PET-MAD ran with D3 dispersion. The slab is Ir150, with its lowest 100 atoms held, in a cell of 1.61 nm² by 27.5 Å, with a dipole correction. Its k-mesh is 2×2 shifted for structures and 3×3 shifted for energies, which are extrapolated from a Gaussian smearing of 0.2 eV. Each energy had a search for lower electronic states. rev-vdW-DF2's also tested for a magnet, and the other methods have spin only where it found one. In a bond or a structure the slab's atoms are marked (s) and the layer's (l), and z is from the slab's highest atom under the layer alone. Atoms count as bonded within 1.22 times the sum of their covalent radii plus 0.1 Å, and hollows of different stacking aren't told apart. Wavenumbers are with the slab held still, so by the reduced mass the stretch of a bond to one of its atoms is too low, by up to about half where that atom is much the lighter. The layer is held still too, so the stretch of a heavy atom's bond to one of its light atoms can be several times too low. The layer's copies are spectators, and whatever the equation names is added to them. Every structure has that same count, which stay whole on the slab but are arranged anew, and its energy is taken against the layer alone, as its own search arranged it, which needn't be the lowest way. What is added can squeeze the spectators into the rest of a small cell, which can cost more than on a wide face at this coverage. Only a metal atom that is added, bare or in a complex, may bond to spectators, and not if one of its ligands is their like. Any other bond to one counts as another species, and so as another step. Whether such a layer would form, or last at a process's temperature, isn't tested here. Each reactant and product is at its lowest found, in a cell of its own with the whole layer. But O2* was sought by landing the free molecule, so a lower form may lie behind a barrier. A path may pass through such a form, and the values still count from the given one.", "the_layer_alone_in_rev-vdW-DF2": {"copies_by_their_bonds": {"C to 1 Ir (×5)": 2}}, "search": "The learned potential PET-MAD began 18 scans and 40 guesses with the bonds half made, tried tops in 112 further arrangements of the spectators, and refined the lowest. DFT tried 3 of its lowest paths, and a lower one may exist. Moves between sites, of the spectators too, are taken to be faster than the step.", "known_errors": ["Against 15 barriers of small molecules on Ru, Rh, Ir and NiAl, derived from measurements (three are those of functionals that match molecular beams, one of them RPBE), the mean absolute error was 0.41 eV (46% of the mean size) in rev-vdW-DF2, 0.50 (55%) in r²SCAN+rVV10, 0.35 (39%) in optB88-vdW and 0.16 (18%) in RPBE. On average rev-vdW-DF2 put the 7 from the gas 0.56 eV (77%) too low, the 5 splittings on the surface 0.29 eV (31%) too low and the 3 recombinations 0.28 eV (22%) too high. In rev-vdW-DF2, 29 differences between them of over 0.2 eV (0.87 on average) were 58% off, and 86% had the right sign. So rev-vdW-DF2 missed our pass mark (0.2 eV and 25%, with differences under 50% off and 85% right in sign). RPBE met it. Trends between faces are barely tested. No measured case had a halogen, a precursor or a large ligand, or was on Mo or a silicide.", "That check is of clean faces. Among spectators only two values were checked, water's binding among O on Ru and CO's barrier to burning among O on Rh (with 0.44 of a layer, against the measured 0.5), and the mean absolute error was 0.18 eV (20% of the mean size) in rev-vdW-DF2, 0.33 (37%) in r²SCAN+rVV10, 0.18 (21%) in optB88-vdW and 0.27 (30%) in RPBE. These are too few for a pass.", "A lower arrangement may exist. A fragment that is no step's reactant has seldom had such a start.", "Of 161 random states and tops on covered faces, a search twice as long from another seed found one lower by over 0.1 eV for 29 (18%), by 1.12 eV at most, and only a higher one for 25. It found one for 1 of the 2 that had none.", "In 14 random cases with no spin in the narrower cells, VASP's r²SCAN+rVV10 gave the saddles' heights over their two ends within 0.008 eV of this program's on average (1.0% of their mean size), and 0.04 eV at worst."], "outcome": "The top is a saddle that was converged on DFT's forces, with a negative curvature along its mode. DFT relaxations from its two sides gave the structures before and after it. Those could stop at 0.05 eV/Å, so either may be a shelf and no true minimum.", "top_above_the_reactants_eV": {"covered": {"rev-vdW-DF2": 0.1, "r²SCAN+rVV10": 0.21, "optB88-vdW": 0.08, "RPBE": 0.01, "range": "0.20 eV, of values near zero (0.13 eV without RPBE)"}, "clean": {"rev-vdW-DF2": 0.13, "r²SCAN+rVV10": 0.22, "optB88-vdW": 0.1, "RPBE": 0.13}}, "top_above_the_free_molecule_eV": {"covered": {"rev-vdW-DF2": -1.51, "r²SCAN+rVV10": -1.37, "optB88-vdW": -1.57, "RPBE": -0.77, "range": "0.80 eV, 61% of their mean size (0.20 eV without RPBE)", "signs": "agree"}, "clean": {"rev-vdW-DF2": -1.46, "r²SCAN+rVV10": -1.32, "optB88-vdW": -1.51, "RPBE": -0.73}}, "top_above_the_products_eV": {"covered": {"rev-vdW-DF2": 2.38, "r²SCAN+rVV10": 2.68, "optB88-vdW": 2.34, "RPBE": 2.18, "range": "0.50 eV, 21% of their mean size (0.34 eV without RPBE)"}, "clean": {"rev-vdW-DF2": 2.5, "r²SCAN+rVV10": 2.8, "optB88-vdW": 2.47, "RPBE": 2.3}}, "reaction_energy_eV": {"covered": {"rev-vdW-DF2": -2.29, "r²SCAN+rVV10": -2.48, "optB88-vdW": -2.26, "RPBE": -2.17, "range": "0.31 eV, 13% of their mean size (0.22 eV without RPBE)", "signs": "agree"}, "clean": {"rev-vdW-DF2": -2.37, "r²SCAN+rVV10": -2.57, "optB88-vdW": -2.37, "RPBE": -2.16}}, "rise_of_the_top_from_the_clean_face_eV": {"rev-vdW-DF2": -0.05, "r²SCAN+rVV10": -0.05, "optB88-vdW": -0.07, "RPBE": -0.03, "range": "0.04 eV, of values near zero (0.02 eV without RPBE)", "signs": "too near zero to tell"}, "rates": {"about": "By transition-state theory, at kT/h over the highest in free energy of the top and the two sides, with no tunnelling, diffusion or count of equivalent paths. Where two fragments meet, a constant is per site, and is to be multiplied by both coverages. The adsorbate's atoms vibrate harmonically on a rigid slab, with imaginary modes and those under 50 cm⁻¹ raised to that, which understates the entropy of what is loosely bound. They leave out the layer's own vibrations and the entropy of its arrangements.", "°C": [200, 300, 400], "forward": {"rev-vdW-DF2_zero_point_change_to_the_top_eV": -0.03, "rev-vdW-DF2_prefactor_over_the_top_at_300_°C_per_s": "7.6e+12", "log10_rate_constant_per_s": {"rev-vdW-DF2": [12.1, 12.3, 12.4], "r²SCAN+rVV10": [11.0, 11.3, 11.6], "optB88-vdW": [12.3, 12.4, 12.5], "RPBE": [13.0, 13.1, 13.1], "range": [2.0, 1.8, 1.5], "range_without_RPBE": [1.3, 1.1, 0.9]}}, "backward": {"rev-vdW-DF2_zero_point_change_to_the_top_eV": -0.03, "rev-vdW-DF2_prefactor_over_the_top_at_300_°C_per_s": "1.9e+13", "log10_rate_constant_per_s": {"rev-vdW-DF2": [-11.8, -7.4, -4.3], "r²SCAN+rVV10": [-15.0, -10.0, -6.5], "optB88-vdW": [-11.3, -7.0, -3.9], "RPBE": [-9.7, -5.6, -2.7], "range": [5.3, 4.4, 3.8], "range_without_RPBE": [3.7, 3.0, 2.6]}}, "from_the_gas": {"about": "Of an ideal gas that is trapped at every collision, and then either leaves or takes this step, on 15 sites a nm². It assumes a free way to where the path begins, which may be a ready hole in the layer, so the real chance may be orders of magnitude lower.", "collisions_per_site_and_s_at_10_Pa": [14000.0, 13000.0, 12000.0], "log10_chance_per_collision_if_the_way_in_is_free": {"rev-vdW-DF2": [0.0, 0.0, 0.0], "r²SCAN+rVV10": [0.0, 0.0, 0.0], "optB88-vdW": [0.0, 0.0, 0.0], "RPBE": [0.0, 0.0, 0.0], "range": [0.0, 0.0, 0.0], "range_without_RPBE": [0.0, 0.0, 0.0]}}}, "in_rev-vdW-DF2": {"apart": {"O2*": "O to 1 Ir (×2)", "O*": "O to 3 Ir"}, "along_the_path": {"before": {"eV_against_the_top_on_the_structures_mesh": -0.1, "parting_O1–O2_Å": 1.43, "bonded": "O to 1 Ir (×2)"}, "top": {"eV_against_the_top_on_the_structures_mesh": 0.0, "parting_O1–O2_Å": 1.68, "bonded": "O to 1 Ir (×2)"}, "after": {"eV_against_the_top_on_the_structures_mesh": -0.45, "parting_O1–O2_Å": 2.87, "bonded": "O to 1 Ir (×2)"}}, "at_the_top": {"bonds_to_the_slab_Å": {"O1–Ir(s)": [1.89], "O2–Ir(s)": [1.88]}, "bader_charge_e": -0.92, "bader_charges_e": {"O1": -0.47, "O2": -0.45}, "work_function_eV": {"the_layer_alone": 4.5, "with_it": 4.67}, "wavenumbers_cm-1": "380i 127 212 298 558 603", "to_the_nearest_spectators_Å": ["O1–H(l) 2.39", "O1–H(l) 4.31"], "structure_Å": "O1 0.00 0.00 1.76; O2 0.80 1.48 1.76; Ir(s) -0.24 -0.44 -0.06; Ir(s) 1.09 1.91 -0.04; H(l) -2.18 0.79 2.35; H(l) 1.69 -3.91 2.39"}}, "notes": ["Some of the clean face's values are from a cell of another width."], "doubts": ["The barrier to getting through the layer from the gas has no estimate here, and may be what limits this step."], "run_times": ["a search for a fragment's layers with the learned potential PET-MAD (230 atoms): 4,885 s on 16 vCPUs (AMD EPYC).", "anneals by molecular dynamics, and relaxations with a learned potential, and not DFT (170 atoms): 148 s on one shared H100.", "relaxations with a learned potential, and not DFT (170 atoms): 1 s on one shared H100.", "rev-vdW-DF2 relaxation of a slab in our DFT code, 5 runs (170 atoms): 290 to 382 s each on 16 vCPUs (AMD EPYC, Intel Xeon).", "a run of our DFT code that needed more memory, 3 runs (170 to 172 atoms): 323 to 473 s each on 16 vCPUs (AMD EPYC, Intel Xeon).", "rev-vdW-DF2 single point on a slab in our DFT code, with a search for lower electronic states, 3 runs (170 to 172 atoms): 761 to 1,182 s each on 32 vCPUs (AMD EPYC, Intel Xeon).", "a search for a fragment's poses with the learned potential PET-MAD (152 atoms): 382 s on 16 vCPUs (Intel Xeon).", "a search for a step's saddles with the learned potential PET-MAD, 2 runs (152 to 172 atoms): 1,076 to 1,173 s each on 16 vCPUs (AMD EPYC).", "a search for a fragment's poses among spectators with the learned potential PET-MAD (172 atoms): 353 s on 16 vCPUs (Intel Xeon).", "rev-vdW-DF2 search for a saddle and its ends in our DFT code, with the learned potential PET-MAD choosing the steps (172 atoms): 3,753 s on 16 vCPUs (Intel Xeon).", "r²SCAN+rVV10 single point on a slab in our DFT code, with a search for lower electronic states, 2 runs (170 to 172 atoms): 855 to 979 s each on 16 vCPUs (Intel Xeon).", "optB88-vdW single point on a slab in our DFT code, with a search for lower electronic states, 2 runs (170 to 172 atoms): 434 to 822 s each on 16 vCPUs (Intel Xeon).", "RPBE single point on a slab in our DFT code, with a search for lower electronic states, 2 runs (170 to 172 atoms): 190 to 227 s each on 16 vCPUs (AMD EPYC, Intel Xeon).", "rev-vdW-DF2 single point on a slab in our DFT code, with a search for lower electronic states (170 atoms): 138 s on 16 vCPUs (AMD EPYC).", "rev-vdW-DF2 force constants of an adsorbate by finite differences in our DFT code (172 atoms): 779 s on 16 vCPUs (AMD EPYC)."]}